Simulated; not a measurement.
{"formula": "BaSiF6", "space_group": "R-3m", "property": "point defect", "of": {"defect": "As on Si's site"}, "method": {"name": "r²SCAN supercell at one k-point, searched from several starting structures in PBEsol, corrected for its size, and set against HSE06's band edges", "program": "VASP 6.6.1, with our DFT code for the band edges and the permittivity, and pydefect 0.10.1 for the correction", "known_error": "Twenty donors' levels were 0.15 eV from measured ones on average, but the seven deeper than 0.1 eV were 0.4 off and the worst 1.4, and localised holes were up to 0.8 eV too deep; formation energies were 0.5 eV off for Schottky and Frenkel pairs, nearly all in halides, and a like calculation of neutral oxygen vacancies was 0.8 eV off."}, "notes": ["Charges from +1 to −3 were calculated, in a supercell of 64 atoms whose images lie 9.5 Å apart. There, at one mean-value k-point, away from Γ, VASP relaxed 18 defect structures with PBEsol, and then, with r²SCAN, the best at each charge that the defect held. A relaxation stops, often at its first step in the second functional, once it is predicted to gain under 4 meV more in the first or 8 meV in the second, and that gain is counted. One that runs out of steps may have up to 50 meV left. The size correction (after Kumagai and Oba) uses a static permittivity of 7.1 to 7.4 by axis.", "The remaining notes are on the crystal's structure and ground state.", "The gap of a halide in r²SCAN is typically 25 to 35% too narrow, by our tests."], "caution": "Some of these results are doubtful; see the notes after them.", "values": {"host_band_gap_eV": 10.16, "stable_charges": [1, 0, -1, -3], "further_charges_may_be_stable": true, "transition_levels": [{"charges": "+1/0", "above_valence_band_eV": null, "below_conduction_band_eV": null}, {"charges": "0/-1", "above_valence_band_eV": 5.45, "below_conduction_band_eV": 4.71, "kind": "hole localised at the defect"}, {"charges": "-1/-3", "above_valence_band_eV": 8.73, "below_conduction_band_eV": 1.43}], "formation_energy_with_fermi_level_at_valence_band_top_eV": {"+1": -4.0, "0": 0.64, "-1": 6.09, "-2": 14.84, "-3": 23.56}, "formation_energy_with_fermi_level_in_mid_gap_eV": 0.64, "growth_for_these_energies": {"favours_the_defect": "most", "chemical_potentials_from_elements_at_0_K_eV": {"As": -0.9, "Si": -7.24}, "in_equilibrium_with": ["solid Ba(AsF₆)F (structure by analogy)", "solid BaAsF₅ (structure by analogy)"]}, "unpaired_electrons": {"+1": 0, "0": 1, "-1": 0, "-3": 0}}, "structure": {"cell": {"a": 7.199, "c": 6.981}, "sites": [["Ba", "3a", 0, 0, 0], ["Si", "3b", 0, 0, 0.5], ["F", "18h", 0.1099, 0.8901, 0.643]], "relaxed_in": "r²SCAN", "starting_structure": "a measured one from the Crystallography Open Database"}, "ground_state": {"method": "r²SCAN", "program": "our DFT code", "energy_above_hull_meV_per_atom": 0, "magnetic_order": "none"}, "notes_on_the_results": {"notes": ["Aligned by the mean electrostatic potential, HSE06's valence-band top lies 1.15 eV below r²SCAN's, and its conduction-band bottom 0.25 eV above r²SCAN's, whose gap is 8.77 eV with the supercell's settings. Unless it is said below, a deep level stays put while those edges move, so its depth changes by that edge's shift.", "The level (+1/0) isn't settled, since if the localised hole comes out too deep, it comes out too near the valence band. The crossing (+1/−1) doesn't depend on that, and lies 5.04 eV above the valence-band top. At the level (0/−1) the hole is localised on a single As (one with 6 F neighbours). Its energy is taken from the orbital that it empties, in the distorted cell with that orbital filled, since r²SCAN would spread it out, and moves with the valence-band top from r²SCAN to HSE06. In our tests holes that spread this far over their neighbours came out 0.2 to 0.3 eV too deep in a cell of the usual size. The level (−1/−3) takes more than one electron at once, but there the charge −2 lies 0.02 eV higher, so near that a negative U isn't shown.", "At a charge of +1, it has 6 F at 1.74 Å, where Si had 6 F at 1.69 Å. At a charge of −1, it has 6 F at 2.00 to 2.08 Å, where Si had 6 F at 1.69 Å. At a charge of −3, it has 4 F at 2.00 to 2.17 Å, where Si had 6 F at 1.69 Å (of which 2 F are now 2.98 Å away), and lies 0.6 Å off the site, and one F atom has moved 1.7 Å off its site. At a charge of 0 the defect has the localised hole. 38% of its orbital is on one As, with 58% in all on six F nearby. The As's 6 bonds to F, of 2.00 to 2.08 Å, shorten by between 0.11 and 0.19 Å.", "The following capture's numbers are only for information, and aren't settled, since the carrier is loosely trapped, and in GaN such a one's emission came out 0.8 eV too low. At a charge of 0 the defect can capture an electron from the conduction-band bottom, which frees 4.71 eV. The atoms then move, by 2.2 amu^½ Å in mass-weighted distance, and give 2.14 eV to phonons, so the emission peaks at 2.57 eV. Of that relaxation, 0.61 eV is the correction for the cell's size, mostly for the ions' polarisation beyond it. The motion and its forces are only those within the cell. By the forces that set off that motion, the phonons' mean energy is 71 meV, and so the Huang–Rhys factor is 30. That makes the band 0.92 eV wide at half its height in the cold, and 0.98 eV at 300 K. The two states' parabolas cross 0.77 eV up, which is the classical barrier to capture without light. Any error in HSE06's gap passes into these energies.", "At a charge of −3 at least one starting structure didn't settle, or rearranged the whole cell, and is left out.", "By this method a hole also traps itself in the perfect crystal, by 1.35 eV, so no more than the rest of its depth binds it to the defect.", "These numbers aren't settled, and are only for information. Counted from the valence-band top, the runs put the level (+1/0) at 4.64 eV.", "F₂ is taken as no richer than at 1000 K and 1 bar, and all else is at 0 K. With the Fermi level less than 4.00 eV above the valence-band top, or less than 4.07 eV below the conduction-band bottom, its energy is below zero, so it would form until it had pushed the Fermi level back.", "The size correction reaches 2.4 eV, so the energy at a charge of −3 is less sure. The charge 0 may not be stable, since its hole moves with a band edge that may lie far beyond HSE06's. Only the nearest neighbours are listed, so longer bonds may be left out. HSE06 often makes so wide a gap too narrow, by a few tenths of an eV or, in the widest, by over 2 eV, so levels may lie further from one edge or both than is given, and one just inside the true gap may be missed. The edges' error also passes into the formation energies of charged states, and of those with a shallow or localised carrier."]}, "run_times": {"this_property": ["Our DFT code, r²SCAN single point (8 atoms, 100 k-points): 5 s on 4 vCPUs (AMD EPYC).", "Our DFT code, HSE06 single point (8 atoms, 54 k-points): 10 s on 16 vCPUs (AMD EPYC).", "Our DFT code, r²SCAN single point with band energies (8 atoms, 160 k-points, bands at 4 k-points): 6 s on 4 vCPUs (AMD EPYC).", "Our DFT code, r²SCAN DFPT Γ-point phonons, permittivity and Born charges with their ground state (8 atoms, 100 k-points, further k-points of its own for the field's response): 11 s on 16 vCPUs (AMD EPYC).", "pydefect, finite-size charge corrections, 26 runs: 2 to 3 s each on 4 vCPUs (AMD EPYC), summing to 56 s.", "Its runs, timed or not, include those on the perfect crystal, and any on an element, but not those behind its hull of competing phases."]}}